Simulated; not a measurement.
{"formula": "C16H8I2N2O2", "space_group": "P2_1/c", "property": "Bader charges", "method": {"name": "r²SCAN+rVV10, with Bader's analysis of the density", "program": "our DFT code", "known_error": "In our tests on over 100 crystals, our DFT code's and VASP's mean charges of an element differed by 0.01 e in the median, and by about 0.3 e at most, in perchlorates, where our DFT code's match a calculation with all the electrons."}, "notes": ["Sites are numbered by element in the order of the structure's list, and are given only where an element's atoms differ by 0.05 e or more.", "A Bader charge is not an oxidation state: in a salt it's usually smaller, and in an alloy it also counts how the atoms share the space.", "Our own script averages the atoms' charges, and gives any maximum of the density on a bond between two like atoms of a non-metal or metalloid to those atoms.", "The values leave out spin–orbit coupling."], "caution": "The crystal's structure or ground state is in some doubt; see the notes after the results.", "values": {"mean_charges_e": {"C": 0.21, "H": 0.19, "O": -1.19, "N": -1.34, "I": 0.11}, "charges_of_unlike_sites_e": {"C1": 0.48, "C2": 1.01, "C3": 0.4, "C4": -0.02, "C5": 0.0, "C6": 0.02, "C7": 0.0, "C8": -0.25, "H1": 0.53, "H2": 0.09, "H3": 0.08, "H4": 0.08}, "mean_basin_volumes_Å3": {"C": 9.7, "H": 5.5, "O": 17.9, "N": 14.0, "I": 43.6}}, "structure": {"cell": {"a": 14.037, "b": 4.307, "c": 11.71, "beta": 96.48}, "sites": [["C", "4e", 0.0404, 0.0856, 0.4961], ["C", "4e", 0.095, 0.0972, 0.3948], ["C", "4e", 0.1643, 0.0909, 0.0414], ["C", "4e", 0.1743, 0.1935, 0.9292], ["C", "4e", 0.2302, 0.6125, 0.5986], ["C", "4e", 0.2514, 0.1001, 0.8727], ["C", "4e", 0.307, 0.7062, 0.5416], ["C", "4e", 0.3175, 0.5995, 0.4307], ["H", "4e", 0.062, 0.1827, 0.1581], ["H", "4e", 0.2218, 0.6949, 0.6843], ["H", "4e", 0.2594, 0.1851, 0.7872], ["H", "4e", 0.3596, 0.6354, 0.084], ["O", "4e", 0.0741, 0.545, 0.8039], ["N", "4e", 0.0843, 0.224, 0.0797], ["I", "4e", 0.4349, 0.7474, 0.8496]], "relaxed_in": "r²SCAN+rVV10", "starting_structure": "a measured one from the Crystallography Open Database"}, "ground_state": {"method": "r²SCAN+rVV10", "program": "our DFT code", "energy_above_hull_meV_per_atom": 294, "magnetic_order": "none"}, "notes_on_the_results": {"notes": ["The remaining notes are on the crystal's structure and ground state.", "In our tests on crystals of molecules, so narrow a gap in r²SCAN+rVV10 was typically 25 to 40% narrower than HSE06's, which may itself be too narrow."]}, "run_times": {"this_property": ["Our DFT code, r²SCAN+rVV10 single point with Bader charges (60 atoms, 64 k-points): 43 s on 16 vCPUs (Intel Xeon)."]}}